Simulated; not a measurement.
{"formula": "La5NiGe3", "space_group": "P6_3/mcm", "property": "electric field gradients and quadrupole couplings", "method": {"name": "r²SCAN", "program": "our DFT code", "known_error": "In our tests on 74 crystals, 83 quadrupole couplings of various elements lay typically 10% from the measured ones, and within 25% four times in five, though small ones can be far off."}, "notes": ["The gradients are for atoms at rest. Vzz is the tensor's principal value of largest size. A coupling is the size of eQVzz/h, for the isotope's tabulated quadrupole moment Q (Stone, IAEA, INDC(NDS)-0833, 2021). A site's number counts its element's sites in the structure's order.", "The gradient at Ni is less sure than the known error says. In our repeats of gradients over 0.3 × 10²¹ V/m² that passed our other checks, our DFT code's and VASP's sizes differed by over a quarter at 17 of 48 sites of Ni and 12 of 44 of Ir, against 4% of all others."], "caution": "Some of these results are doubtful; see the notes after them.", "structure": {"cell": {"a": 9.022, "c": 7.199}, "sites": [["La", "4d", "1/3", "2/3", 0], ["La", "6g", 0.2463, 0, 0.25], ["Ni", "2b", 0, 0, 0], ["Ge", "6g", 0.597, 0, 0.25]], "relaxed_in": "r²SCAN", "starting_structure": "a calculated one from the Alexandria database"}, "values": {"sites": {"La1": {"Vzz_1e21_V_per_m2": -1.4, "asymmetry": 0.0, "Vzz_axis": "along c (towards a neighbouring La)", "isotope": "139La", "quadrupole_coupling_size_MHz": 6.96, "highest_NQR_line_MHz": 1.49}, "La2": {"Vzz_1e21_V_per_m2": -6.55, "asymmetry": 0.74, "Vzz_axis": "at right angles to c (towards a neighbouring Ge)", "isotope": "139La", "quadrupole_coupling_size_MHz": 32.6, "highest_NQR_line_MHz": 6.58}, "Ni": {"Vzz_1e21_V_per_m2": 2.3, "asymmetry": 0.0, "isotope": "61Ni", "quadrupole_coupling_size_MHz": 9.01, "highest_NQR_line_MHz": 4.51}, "Ge": {"Vzz_1e21_V_per_m2": 8.45, "asymmetry": 0.19, "isotope": "73Ge", "quadrupole_coupling_size_MHz": 40.0, "highest_NQR_line_MHz": 6.66}}}, "ground_state": {"method": "r²SCAN", "program": "our DFT code", "energy_above_hull_meV_per_atom": 105, "magnetic_order": "none"}, "notes_on_the_results": {"notes": ["At Ni and Ge, a coarser mesh of k-points may change the gradient by up to a quarter, or by 0.04 × 10²¹ V/m² where it is small."]}, "run_times": {"this_property": ["Our DFT code, r²SCAN single point with electric field gradients, 2 runs (18 atoms): 25 s (252 k-points) and 28 s (441 k-points) on 16 vCPUs (Intel Xeon)."]}}